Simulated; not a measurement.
{"material": "amorphous Si₅₄B₄₆ oxide", "nominal_atomic_percent": {"B": 16.61, "O": 63.9, "Si": 19.49}, "how_its_cells_were_made": "The learned potential PET-MAD-S 1.6 cooled 6 melts of about 97 atoms (starting temperature 4400 to 4500 K) at 120 K/ps, with its pressure corrected to DFT's, to 45% of their starting temperature, and then to 300 K in a few ps. VASP, in r²SCAN+rVV10 without spin, then relaxed each glass's atoms and volume at 0 K. Springs kept the hot anions from pairing. So fast a quench leaves more disorder than a real glass has, and the composition may really crystallise or unmix.", "cell": "Number 2 of 6. One cell's values scatter about the glass's.", "atoms_in_the_cell": {"B": 16, "O": 62, "Si": 19}, "structure": {"method": "A learned potential's quench, last relaxed in r²SCAN+rVV10 by our DFT code.", "cubic_cell_side_angstrom": 11.16, "positions_angstrom": {"B": [[4.26, 9.93, 5.21], [2.39, 3.9, 10.84], [6.37, 9.1, 8.92], [7.18, 3.66, 10.87], [10.8, 6.03, 4.61], [1.82, 8.35, 3.04], [1.25, 2.19, 6.83], [1.42, 6.18, 0.47], [4.27, 5.15, 2.48], [7.57, 1.71, 3.77], [9.39, 2.59, 10.13], [10.3, 1.03, 6.05], [1.27, 1.69, 10.85], [8.85, 2.54, 7.24], [2.92, 6.29, 6.79], [4.08, 1.71, 2.29]], "O": [[9.74, 10.3, 0.79], [3.89, 6.32, 7.74], [6.2, 2.81, 10.44], [6.26, 9.48, 10.23], [0.32, 0.92, 0.26], [7.41, 9.46, 1.45], [10.54, 3.05, 9.5], [6.94, 9.96, 8.01], [9.49, 7.75, 1.41], [5.61, 3.18, 5.5], [4.58, 9.99, 3.89], [5.2, 9.48, 6.09], [9.24, 9.48, 3.32], [2.37, 1.43, 6.97], [6.67, 2.47, 3.11], [3.42, 10.66, 8.34], [7.85, 2.0, 5.08], [8.47, 3.52, 10.48], [9.6, 3.68, 7.18], [11.0, 5.54, 8.33], [5.99, 0.73, 6.46], [10.57, 10.32, 9.46], [7.49, 2.69, 7.47], [1.37, 8.55, 9.3], [3.83, 7.84, 9.92], [4.48, 0.92, 10.33], [10.0, 6.23, 3.51], [0.31, 5.93, 1.24], [6.36, 7.31, 0.56], [1.68, 6.84, 6.98], [5.33, 5.74, 9.87], [2.08, 5.23, 10.89], [0.99, 10.33, 7.36], [3.04, 10.34, 5.68], [9.19, 1.26, 10.37], [2.4, 9.44, 2.48], [0.88, 5.48, 4.41], [4.47, 2.55, 1.29], [1.52, 2.95, 0.17], [4.5, 5.65, 1.25], [3.67, 0.46, 2.0], [4.82, 9.32, 1.37], [10.64, 8.17, 7.72], [3.24, 5.71, 5.59], [1.09, 3.35, 7.55], [7.7, 10.15, 5.42], [0.52, 8.08, 2.79], [1.87, 7.49, 0.44], [5.93, 7.88, 8.45], [2.8, 10.02, 10.84], [0.29, 1.74, 5.96], [1.98, 1.16, 9.79], [4.15, 2.2, 3.57], [2.55, 7.55, 3.89], [8.14, 0.6, 3.26], [6.9, 4.73, 0.52], [5.27, 4.67, 3.28], [9.38, 1.29, 7.06], [3.59, 3.52, 10.27], [10.06, 0.1, 5.09], [10.42, 6.39, 5.86], [2.99, 5.16, 2.96]], "Si": [[5.77, 5.85, 0.27], [8.97, 9.26, 1.74], [2.4, 5.97, 4.23], [4.68, 2.45, 10.84], [2.47, 8.47, 10.45], [2.46, 10.97, 7.06], [0.27, 9.38, 8.47], [3.88, 10.08, 2.44], [3.19, 0.09, 9.84], [8.77, 10.65, 4.32], [6.66, 2.16, 6.2], [6.18, 8.9, 0.59], [10.65, 6.97, 2.21], [10.25, 0.08, 10.77], [6.51, 10.34, 6.5], [0.07, 6.74, 7.23], [10.86, 3.94, 8.16], [5.41, 3.19, 3.89], [4.73, 6.92, 8.96]]}}, "density": {"method": "The volume that VASP's r²SCAN+rVV10 gave after the learned potential's quench.", "known_error": "It was 4% from the measured density (root mean square) in 45 oxide glasses and dense films.", "g_per_cm3": 2.03}, "thermal_conductivity": {"method": "Calculated by the harmonic theory of Allen and Feldman, in r²SCAN+rVV10 without spin, by our plane-wave PAW DFT code. That relaxed the cell's atoms again at its volume, to 0.003 eV/Å, and found its force constants by perturbation theory, at 500 eV and Γ. They were interpolated to 4×4×4 wavevectors, with the long-ranged forces of the Born charges. A mode's diffusivity sums its couplings to the others by the heat flux, and we gave that sum's delta function a Gaussian's standard deviation of 1.9 meV, which is four spacings of the lower half of the modes. The modes have Bose–Einstein statistics, and the structure is frozen at every temperature. Anharmonicity, the long free paths of sound waves, any electrons' heat and a film's interfaces are left out.", "known_error": "It usually reads low, and it failed its check on films. For about 55 bulk oxide glasses at room temperature, it gave a median 0.8 of the measured value, and 0.65 to 1.1 for eight in ten. About a quarter of those were measured as diffusivities, which we multiplied by our own heat capacities. For 19 oxide and nitride films the median was 0.8 too, but that range was 0.5 to 1.6, and it predicted the changes between one laboratory's films no better than assuming none. In–Zn and In–Ga–Zn oxides read 0.45 to 0.75, and no oxide of Hf or Zr could be checked. Other temperatures are nearly unchecked, and the cold values can be much lower still, as Si₃N₄'s was at 100 K.", "at_300_k_w_per_m_k": 0.7, "along_x_y_and_z_at_300_k_w_per_m_k": [0.604, 0.727, 0.768], "by_temperature_w_per_m_k": {"100 K": 0.344, "150 K": 0.476, "200 K": 0.571, "250 K": 0.643, "300 K": 0.7, "400 K": 0.782, "500 K": 0.838, "600 K": 0.877}}, "dielectric_response": {"method": "Perturbation theory in r²SCAN+rVV10 by our DFT code, on a shifted 2×2×2 mesh, with the ions' part from the harmonic modes at Γ. One soft mode can dominate that part in a cell.", "known_error": "These weren't themselves checked against measurements. In 356 oxide cells both constants were a median 2% above those of a method in VASP, whose static constant erred by about 25% against measured oxides. That one was 1.6 to 1.8 times too high for five of nine films with much La or Zr, and only 0.4 to 0.6 of the four highest measured constants, those of Nb₂O₅, SrTa₂O₆, LaLuO₃ and a bismuth borate.", "electronic_dielectric_constant": 2.1, "static_dielectric_constant": 3.49, "mean_born_charges_e": {"B": 2.19, "O": -1.55, "Si": 3.21}}, "run_times": ["r²SCAN+rVV10 relaxation, perturbation theory with a field and Allen–Feldman sums in our DFT code (97 atoms): 349 s on 16 vCPUs (AMD EPYC)."]}